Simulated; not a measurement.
{"formula": "La3YP4", "space_group": "Cmmm", "property": "relaxed structure and formation energy", "method": {"name": "r²SCAN+rVV10", "program": "dft"}, "notes": ["A learned potential took the relaxation's first steps, and DFT finished it. No distortion of lower symmetry was looked for, except any that an order of spins or orbitals brings, so the crystal may be unstable against one.", "The hull is built from a list of measured and predicted phases of these elements, in the same method. Most of those were relaxed by a learned potential and then loosely by DFT, which in a few left the potential's cell as it was.", "In our tests the cohesive energies of 22 transition metals missed by 0.4 eV per atom on average, and a compound carries its elements' errors in proportion.", "A label such as La1 counts that element's sites, in the structure's order.", "Our list of phases has no other structure of this formula, so none was compared."], "caution": "Some of these results are doubtful; see the notes after them.", "structure": {"cell": {"a": 8.427, "b": 11.91, "c": 4.214}, "sites": [["La", "2a", 0, 0, 0], ["La", "4f", 0.25, 0.25, 0.5], ["Y", "2b", 0.5, 0, 0], ["P", "4h", 0.2589, 0, 0.5], ["P", "4i", 0, 0.2547, 0]], "relaxed_in": "r²SCAN+rVV10", "before_relaxation": {"source": "a calculated one from the Alexandria database", "space_group": "Cmmm", "cell": {"a": 8.426, "b": 11.906, "c": 4.216}, "sites": [["La", "2a", 0, 0, 0], ["La", "4f", 0.25, 0.25, 0.5], ["Y", "2b", 0.5, 0, 0], ["P", "4h", 0.2584, 0, 0.5], ["P", "4i", 0, 0.2546, 0]]}}, "values": {"formation_energy_eV_per_atom": -1.815, "energy_above_hull_meV_per_atom": 21, "cohesive_energy_eV_per_atom": 5.72, "band_gap_eV": 0.0, "states_at_fermi_level_per_eV_per_atom": 0.03, "unenhanced_sommerfeld_coefficient_mJ_per_K2_per_mol_of_atoms": 0.08, "density_g_per_cm3": 4.94, "volume_Å3_per_atom": 26.44, "magnetic_order": "none", "dimensions_of_bonding": 3, "is_polar": false, "nearest_neighbours_Å": {"Y–P": 2.92, "La–P": 2.98}, "neighbours": {"La1": "6 P at 3.03 Å [LaP₆ octahedron]", "La2": "6 P at 2.98 Å [LaP₆ octahedron]", "Y": "6 P (2 at 2.92 and 4 at 2.93 Å) [YP₆ octahedron]", "P1": "2 Y at 2.93 Å and 4 La (2 at 2.98 and 2 at 3.03 Å)", "P2": "1 Y at 2.92 Å and 5 La (4 at 2.98 and 1 at 3.03 Å)"}, "lowest_mixture_of_other_formulas": [{"formula": "LaP", "space_group": "Fm-3m", "share_of_atoms": 0.75, "formation_energy_eV_per_atom": -1.819, "structure_is_from": "the Materials Project"}, {"formula": "YP", "space_group": "Fm-3m", "share_of_atoms": 0.25, "formation_energy_eV_per_atom": -1.885, "structure_is_from": "the Materials Project"}], "energy_above_that_mixture_meV_per_atom": 21}, "notes_on_the_results": {"notes": ["The states at the Fermi level are averaged over about 0.1 eV. Its bands overlap so little that this average may be what gives it most of them, so they and the Sommerfeld coefficient are only rough.", "Through its 6 P, La1 shares edges with 10 La and 2 Y, and corners with 6 Y. Through its 6 P, La2 shares edges with 8 La and 4 Y, and corners with 6 La (La–P–La 177 to 178°). Through its 6 P, Y shares edges with 10 La and 2 Y, and corners with 6 La.", "The formation energy is relative to double hcp La, hcp Y (ferromagnetic in r²SCAN+rVV10, unlike the real metal; the moments lower that metal by about 40 meV per Y atom) and black P (measured enthalpies usually start from red P or else from white P, which lies higher).", "No lower state came from starting with parallel spins.", "It has no gap, as the valence and conduction bands overlap, by at least 0.07 eV.", "Its bands, in r²SCAN+rVV10, touch or overlap only slightly, and that functional can close a real gap."], "on_the_method": {"known_error": "On compounds with a large volume per atom in our tests, it missed measured formation enthalpies by 0.06 eV per atom and volumes by 1.7% on average. Its competing phases and elements may have used any of our builds. Put on one zero, their energies agreed within 0.13 meV per atom in nine of ten, but about one magnetic run in fifty ended in another state."}}, "run_times": {"relaxation_and_ground_state": ["The learned potential PET-MAD, first guess at the structure, which DFT may not use (8 atoms): 12 s on 4 vCPUs (AMD EPYC).", "r²SCAN+rVV10 single point, 4 runs (8 atoms): from 10 s (144 k-points, light settings) to 19 s (144 k-points, spin-polarised, light settings) on 4 vCPUs (AMD EPYC), summing to 60 s.", "r²SCAN+rVV10 single point (8 atoms, 432 k-points): 8 s on 16 vCPUs (AMD EPYC).", "r²SCAN+rVV10 relaxation (8 atoms, 225 k-points, 4 steps): 8 s on 16 vCPUs (AMD EPYC).", "r²SCAN+rVV10 single point with band energies, 2 runs (8 atoms, 240 k-points): 9 s (bands at 189 k-points) and 16 s (bands at 554 k-points) on 16 vCPUs (AMD EPYC).", "r²SCAN+rVV10 single point with band energies (8 atoms, 240 k-points, bands at 8 k-points): 16 s on 4 vCPUs (AMD EPYC).", "Together these used 17 vCPU-minutes."]}}